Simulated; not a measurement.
{"formula": "Y2Mg7", "space_group": "R-3m", "property": "magnetic ground state among collinear orders", "method": {"name": "r²SCAN", "program": "dft", "known_error": "On metals with no moment on V to Ni or in an f shell in our tests, it told rightly whether a magnet has a net moment or is an antiferromagnet in 4 of 7, gave moments to 7 of 18 that have no magnetic order, and made weak magnets' moments several times too large. Its competing phases and elements may have used any of our builds. Put on one zero, their energies agreed within 0.13 meV per atom in nine of ten, but about one magnetic run in fifty ended in another state."}, "notes": ["The moments are spins alone, and a site's is that within a sphere whose radius is about 0.4 of its atom's shortest bond.", "A label such as Y1 counts that element's sites, in the structure's order."], "caution": "Some of these results are doubtful; see the notes after them.", "values": {"magnetic_order": "antiferromagnetic", "kind_of_order_is_decided_in_this_method": false, "net_moment_μB_per_formula_unit": 0.0, "site_moments_μB": {"Y1": [0.2, -0.2]}, "list_of_orders": [{"order": "the ground state's order (spins opposed in none of the Y1–Y1 pairs at 3.72 Å and all at 13.29 Å)", "energy_meV_per_magnetic_atom": -11.4}, {"order": "parallel spins", "energy_meV_per_magnetic_atom": -10.8}, {"order": "spins opposed in 1/3 of the Y1–Y1 pairs at 3.72 Å and all at 13.29 Å", "energy_meV_per_magnetic_atom": -4.1}, {"order": "spins opposed in 1/3 of the Y1–Y1 pairs at 3.72 Å and none at 13.29 Å", "energy_meV_per_magnetic_atom": -1.9}, {"order": "no moments", "energy_meV_per_magnetic_atom": 0}]}, "structure": {"cell": {"a": 6.01, "c": 43.753}, "sites": [["Y", "6c", 0, 0, 0.349], ["Y", "6c", 0, 0, 0.4439], ["Mg", "3a", 0, 0, 0], ["Mg", "6c", 0, 0, 0.1107], ["Mg", "6c", 0, 0, 0.2221], ["Mg", "9d", 0.5, 0, 0.5], ["Mg", "18h", 0.1644, 0.8356, 0.7217]], "relaxed_in": "r²SCAN", "starting_structure": "a calculated one from the Alexandria database"}, "ground_state": {"method": "r²SCAN", "program": "dft", "energy_above_hull_meV_per_atom": 50}, "notes_on_the_results": {"notes": ["By their coarse meshes of k-points, the list's energies can be several meV off.", "The crystal lies 50 meV per atom above another structure of this formula, one built by analogy with a form of Y₂Ag₇, in space group Cmcm.", "The magnetic order is undecided, since the lowest states are too close to rank with confidence. One of them has a net moment of 0.5 μB per formula unit, and the values are for another. Spins are parallel out to 12.59 Å, and opposed in all of the Y1–Y1 pairs at 13.21 Å and in none at 13.95 Å. The spins form (001) layers 1.4 to 13.2 Å apart, two up and two down. Only some starts reach its moments, and DFT often gives such a metal moments that the real one lacks, so this one's may not be real.", "This is the lowest state found from nine collinear starts. The list's distances and energies, per magnetic atom, are from rougher runs with fewer k-points, on the structure relaxed from parallel spins. With the two compared states relaxed and with the full k-points, this state lies 1.5 meV per magnetic atom below parallel spins. The list leaves out further states, from −4.1 up. The atoms that count as magnetic here are half of the Y."]}}